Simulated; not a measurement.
{"formula": "SrGa4O7", "space_group": "C2/c", "property": "Raman spectrum", "method": {"name": "harmonic modes at Γ, from force constants, Born charges and Raman tensors by perturbation theory in r²SCAN, with Placzek's formula for a powder's areas at 532 nm and 300 K, off resonance", "program": "The DFT code, with our own scripts for the modes, their symmetries and their areas", "known_error": "In our tests on 40 insulators, half of 110 measured Raman lines were met within 1.4%, and nine in ten within 7%; the line of largest area was the one that is measured strongest in 8 of 10 crystals (whose spectra we took from memory), and no efficiency was set against a measured one."}, "notes": ["Strongest means of largest area. Widths aren't calculated, and a narrow line may stand taller.", "Only a few kinds of bond are examined in naming a mode's motion, so it may also stretch others.", "The remaining notes are on the crystal's structure and ground state.", "The gap in r²SCAN is typically 20 to 30% too narrow, by our tests."], "structure": {"cell": {"a": 13.488, "b": 9.215, "c": 5.713, "beta": 105.82}, "sites": [["Sr", "4e", 0, 0.1867, 0.25], ["Ga", "8f", 0.1195, 0.4396, 0.7596], ["Ga", "8f", 0.1684, 0.0881, 0.797], ["O", "4e", 0, 0.4651, 0.25], ["O", "8f", 0.1162, 0.0455, 0.0528], ["O", "8f", 0.1205, 0.2576, 0.6466], ["O", "8f", 0.1887, 0.4375, 0.0947]], "relaxed_in": "r²SCAN", "starting_structure": "a measured one from the Crystallography Open Database"}, "values": {"lines_allowed_by_symmetry": 36, "strongest_line_cm-1": 513, "strongest_line_percent_of_area": 35, "strongest_line_efficiency_1e-9_per_cm_per_sr": 64, "total_efficiency_1e-9_per_cm_per_sr": 180, "lines": [{"frequency_cm-1": 75, "symmetry": "Bg", "area_percent_of_strongest": 7, "kinetic_energy_and_motion": "O 41%, Ga 35%, Sr 24%"}, {"frequency_cm-1": 81, "symmetry": "Ag", "area_percent_of_strongest": 3, "kinetic_energy_and_motion": "Ga 74%, O 24%"}, {"frequency_cm-1": 88, "symmetry": "Ag", "area_percent_of_strongest": 11, "kinetic_energy_and_motion": "Sr 47%, Ga 40%"}, {"frequency_cm-1": 97, "symmetry": "Bg", "area_percent_of_strongest": 2, "kinetic_energy_and_motion": "Sr 58%, Ga 32%"}, {"frequency_cm-1": 117, "symmetry": "Ag", "area_percent_of_strongest": 6, "kinetic_energy_and_motion": "Ga 60%, O 27%"}, {"frequency_cm-1": 122, "symmetry": "Bg", "area_percent_of_strongest": 7, "kinetic_energy_and_motion": "Ga 64%, Sr 23%"}, {"frequency_cm-1": 132, "symmetry": "Ag", "area_percent_of_strongest": 4, "kinetic_energy_and_motion": "Ga 74%, O 26%"}, {"frequency_cm-1": 133, "symmetry": "Bg", "area_percent_of_strongest": 6, "kinetic_energy_and_motion": "Sr 55%, Ga 31%"}, {"frequency_cm-1": 143, "symmetry": "Bg", "area_percent_of_strongest": 1, "kinetic_energy_and_motion": "Ga 56%, O 39%"}, {"frequency_cm-1": 160, "symmetry": "Ag", "area_percent_of_strongest": 21, "kinetic_energy_and_motion": "Ga 45%, O 42%"}, {"frequency_cm-1": 183, "symmetry": "Bg", "area_percent_of_strongest": "<1", "kinetic_energy_and_motion": "O 51%, Ga 37%"}, {"frequency_cm-1": 193, "symmetry": "Bg", "area_percent_of_strongest": "<1", "kinetic_energy_and_motion": "Ga 52%, O 41%"}, {"frequency_cm-1": 201, "symmetry": "Ag", "area_percent_of_strongest": 5, "kinetic_energy_and_motion": "O 59%, Ga 31%"}, {"frequency_cm-1": 236, "symmetry": "Ag", "area_percent_of_strongest": 6, "kinetic_energy_and_motion": "O 65%, Ga 25%"}, {"frequency_cm-1": 248, "symmetry": "Bg", "area_percent_of_strongest": "<1", "kinetic_energy_and_motion": "O 73%, Ga 26%"}, {"frequency_cm-1": 267, "symmetry": "Ag", "area_percent_of_strongest": 8, "kinetic_energy_and_motion": "O 64%, Ga 35%"}, {"frequency_cm-1": 267, "symmetry": "Bg", "area_percent_of_strongest": "<1", "kinetic_energy_and_motion": "Ga 72%, O 24%"}, {"frequency_cm-1": 288, "symmetry": "Ag", "area_percent_of_strongest": 1, "kinetic_energy_and_motion": "Ga 53%, O 43%"}, {"frequency_cm-1": 298, "symmetry": "Bg", "area_percent_of_strongest": "<1", "kinetic_energy_and_motion": "Ga 53%, O 39%"}, {"frequency_cm-1": 309, "symmetry": "Ag", "area_percent_of_strongest": 58, "kinetic_energy_and_motion": "Ga 55%, O 45%"}, {"frequency_cm-1": 337, "symmetry": "Bg", "area_percent_of_strongest": "<1", "kinetic_energy_and_motion": "O 86%"}, {"frequency_cm-1": 382, "symmetry": "Bg", "area_percent_of_strongest": "<1", "kinetic_energy_and_motion": "O 57%, Ga 42%"}, {"frequency_cm-1": 482, "symmetry": "Bg", "area_percent_of_strongest": 2, "kinetic_energy_and_motion": "O 75%, Ga 25%"}, {"frequency_cm-1": 484, "symmetry": "Ag", "area_percent_of_strongest": 12, "kinetic_energy_and_motion": "O 82%, Ga 17%"}, {"frequency_cm-1": 496, "symmetry": "Ag", "area_percent_of_strongest": 8, "kinetic_energy_and_motion": "O 70%, Ga 30%"}, {"frequency_cm-1": 500, "symmetry": "Bg", "area_percent_of_strongest": "<1", "kinetic_energy_and_motion": "O 73%, Ga 27%"}, {"frequency_cm-1": 513, "symmetry": "Ag", "area_percent_of_strongest": 100, "kinetic_energy_and_motion": "O 79%, Ga 21%"}, {"frequency_cm-1": 576, "symmetry": "Ag", "area_percent_of_strongest": 3, "kinetic_energy_and_motion": "O 89%; stretches Ga–O"}, {"frequency_cm-1": 623, "symmetry": "Bg", "area_percent_of_strongest": 3, "kinetic_energy_and_motion": "O 94%; stretches Ga–O"}, {"frequency_cm-1": 652, "symmetry": "Bg", "area_percent_of_strongest": 1, "kinetic_energy_and_motion": "O 92%; stretches Ga–O"}, {"frequency_cm-1": 671, "symmetry": "Ag", "area_percent_of_strongest": 2, "kinetic_energy_and_motion": "O 90%; stretches Ga–O"}, {"frequency_cm-1": 688, "symmetry": "Ag", "area_percent_of_strongest": 2, "kinetic_energy_and_motion": "O 90%; stretches Ga–O"}, {"frequency_cm-1": 734, "symmetry": "Bg", "area_percent_of_strongest": 1, "kinetic_energy_and_motion": "O 91%; stretches Ga–O"}, {"frequency_cm-1": 752, "symmetry": "Bg", "area_percent_of_strongest": "<1", "kinetic_energy_and_motion": "O 93%; stretches Ga–O"}, {"frequency_cm-1": 809, "symmetry": "Bg", "area_percent_of_strongest": 2, "kinetic_energy_and_motion": "O 95%; stretches Ga–O"}, {"frequency_cm-1": 825, "symmetry": "Ag", "area_percent_of_strongest": 2, "kinetic_energy_and_motion": "O 92%; stretches Ga–O"}], "optical_modes_by_where_symmetry_allows_them": {"Raman": "17Ag + 19Bg", "infrared": "16Au + 17Bu"}, "mean_electronic_permittivity": 3.11}, "ground_state": {"method": "r²SCAN", "program": "dft", "energy_above_hull_meV_per_atom": 4, "magnetic_order": "none"}, "notes_on_the_results": {"notes": ["In the vibration at 513 cm⁻¹, with the largest move of an atom taken as 0.1 Å, the first-order changes of length include −0.03 to +0.07 Å for Ga–O (1.80 to 1.89 Å long, and changing most at 1.82) and −0.10 to −0.01 Å for Sr–O (2.49 to 2.92 Å long, and changing most at 2.57).", "A separate calculation of its harmonic spectrum, by frozen waves, found no imaginary mode at its own wavevectors."]}, "run_times": {"this_property": ["r²SCAN DFPT Γ-point phonons, permittivity and Born charges with their ground state (24 atoms, 32 k-points, further k-points of its own for the field's response): 1.8 min on 16 vCPUs (AMD EPYC).", "r²SCAN DFPT Raman tensors and χ⁽²⁾ with their ground state (24 atoms, 12 k-points, 80-point k-mesh for the density and further k-points of its own for the field's response): 2.9 min on 16 vCPUs (AMD EPYC).", "Together these used 75 vCPU-minutes."]}}